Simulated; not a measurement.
{"formula": "Ca4MgSi2N6", "space_group": "Fddd", "property": "point defect", "of": {"defect": "O on N's site", "site": ["N", "32h", 0.0884, 0.371, 0.4481]}, "method": {"name": "HSE06 supercell at one k-point, with the atoms held where r²SCAN left them after a search in PBEsol, and corrected for its size", "program": "VASP 6.6.1, with our DFT code for the band gap and the permittivities, and pydefect 0.10.1 for the correction"}, "notes": ["Charges from +1 to −1 were calculated, in a supercell of 78 atoms whose images lie 9.6 Å apart. There, at one mean-value k-point, away from Γ, VASP relaxed eleven defect structures with PBEsol, and then, with r²SCAN, the best at each charge that the defect held. A relaxation stops, often at its first step in the second functional, once it is predicted to gain under 4 meV more in the first or 8 meV in the second, and that gain is counted. One that runs out of steps may have up to 50 meV left. The size correction (after Kumagai and Oba) uses a static permittivity of 13 to 35 by axis. Of two sites it is on the one that is lowest at a charge of +1, by 0.40 eV in PBEsol. Its other charges were started only there, and on another site its levels may differ.", "Only the nearest neighbours are listed, so longer bonds may be left out.", "The remaining notes are on the crystal's structure and ground state.", "The gap in r²SCAN is typically 20 to 30% too narrow, by our tests."], "caution": "Some of these results are doubtful; see the notes after them.", "values": {"host_band_gap_eV": 3.65, "stable_charges": [1, 0], "further_charges_may_be_stable": true, "transition_levels": [{"charges": "+1/0", "above_valence_band_eV": null, "below_conduction_band_eV": null}]}, "structure": {"origin_choice": 2, "cell": {"a": 7.559, "b": 9.624, "c": 19.273}, "sites": [["Ca", "16g", 0.125, 0.125, 0.2876], ["Ca", "16g", 0.125, 0.125, 0.4729], ["Mg", "8a", 0.125, 0.125, 0.125], ["Si", "16e", 0.4682, 0.125, 0.125], ["N", "16f", 0.125, 0.4852, 0.125], ["N", "32h", 0.0884, 0.371, 0.4481]], "relaxed_in": "r²SCAN", "starting_structure": "a guess, made by putting other elements into another crystal's structure, and relaxing or resizing it with learned potentials"}, "ground_state": {"method": "r²SCAN", "program": "our DFT code", "energy_above_hull_meV_per_atom": 0, "magnetic_order": "none"}, "notes_on_the_results": {"notes": ["VASP then ran HSE06 on four of the defect's structures and on the perfect cell, with the atoms held. Those are the states that were stable in r²SCAN or might become so, and the hybrid hasn't tested any other charge. The valence-band top is the perfect cell's highest level, moved by r²SCAN's step from its k-point to the true top, and the gap of 3.6 eV is HSE06's by our DFT code.", "As the Fermi level rises through the gap, the defect's charge goes from +1 to 0. (+1/0) isn't settled: at a charge of 0, the study in r²SCAN, with self-interaction taken out, traps its electron, and the hybrid binds it less than that study does, and by under 0.6 eV if at all, on a structure from that study. It isn't known whether the defect can turn negative.", "Counting from the valence-band top, the study from r²SCAN's energies, in the same gap, has (+1/0) at 3.24 eV. That study's energy at a charge of 0 isn't plain r²SCAN's, whose self-interaction tends to spread a carrier. The trapped electron's energy is taken from its orbital, as calculated in the same structure without that carrier. Not all of that study's levels are settled.", "At a charge of +1, it has 1 Si at 1.70 Å, 1 Mg at 2.15 Å and 3 Ca at 2.43 to 2.51 Å, where N had 1 Si at 1.72 Å, 1 Mg at 2.14 Å and 3 Ca at 2.36 to 2.48 Å.", "With self-interaction taken out, the study in r²SCAN traps an electron 0.41 eV from the conduction-band bottom, at a charge of 0. Methods can differ by half an eV or more on such a carrier, even on one structure.", "These further numbers aren't settled. A state at a charge of 0 isn't counted, since a carrier is bound less than in r²SCAN with its self-interaction taken out. If it is counted, then by HSE06's own states, at +1, 0 and −1, (+1/0) lies 0.09 eV below the conduction-band bottom.", "No starting structure put a second electron into the first one's distortion, so a state with two may lie lower than any here, which would deepen its level or add one.", "HSE06 often makes so wide a gap too narrow, by a few tenths of an eV or, in the widest, by over 2 eV, so levels may lie further from one edge or both than is given, and one just inside the true gap may be missed."], "on_the_method": {"known_error": "Twenty donors' levels were 0.13 eV from measured ones on average, but the eight deeper than 0.1 eV were 0.3 off and the worst 1.2."}}, "run_times": {"this_property": ["Our DFT code, r²SCAN single point (26 atoms, 32 k-points): 11 s on 4 vCPUs (AMD EPYC).", "Our DFT code, HSE06 single point with band energies (26 atoms, 3×3×3 k-mesh, bands at 4 k-points): 97 s on 16 vCPUs (AMD EPYC).", "Our DFT code, r²SCAN single point with band energies (26 atoms, 63 k-points, bands at 4 k-points): 18 s on 4 vCPUs (AMD EPYC).", "Our DFT code, r²SCAN DFPT Γ-point phonons, permittivity and Born charges with their ground state (26 atoms, 32 k-points, further k-points of its own for the field's response): 43 s on 16 vCPUs (AMD EPYC).", "pydefect, finite-size charge corrections, 20 runs: 2 to 5 s each on 4 vCPUs (AMD EPYC), summing to 60 s.", "Its runs, timed or not, include those on the perfect crystal, and the semilocal search for the defect's structures."]}}